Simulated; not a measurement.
{"formula": "LaPdP", "space_group": "P6_3/mmc", "property": "Bader charges", "method": {"name": "r²SCAN, with Bader's analysis of the density", "program": "our DFT code", "known_error": "In our tests on over 100 crystals, our DFT code's and VASP's mean charges of an element differed by 0.01 e in the median, and by about 0.3 e at most, in perchlorates, where our DFT code's match a calculation with all the electrons."}, "notes": ["A Bader charge is not an oxidation state: in a salt it's usually smaller, and in an alloy it also counts how the atoms share the space.", "Our own script averages the atoms' charges, and gives any maximum of the density on a bond between two like atoms of a non-metal or metalloid to those atoms.", "Electrons between the atoms, as in an electride, count as an atom's unless the density has a maximum there."], "structure": {"cell": {"a": 4.28, "c": 7.992}, "sites": [["La", "2a", 0, 0, 0], ["Pd", "2c", "1/3", "2/3", 0.25], ["P", "2d", "1/3", "2/3", 0.75]], "relaxed_in": "r²SCAN", "starting_structure": "a calculated one from the Materials Project"}, "values": {"mean_charges_e": {"La": 1.67, "Pd": -0.59, "P": -1.07}, "mean_basin_volumes_Å3": {"La": 20.8, "Pd": 20.6, "P": 22.1}}, "ground_state": {"method": "r²SCAN", "program": "our DFT code", "energy_above_hull_meV_per_atom": 0, "magnetic_order": "none"}, "run_times": {"this_property": ["Our DFT code, r²SCAN single point with Bader charges (6 atoms, 1,008 k-points): 23 s on 4 vCPUs (Intel Xeon)."]}}